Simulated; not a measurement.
{"formula": "AlSeI", "space_group": "Pca2_1", "property": "band gap", "method": {"name": "HSE06, without phonons or spin–orbit coupling, but for the values that name the coupling", "program": "dft", "known_error": "In our tests on 150 semiconductors to which it gave 1 to 4 eV, HSE06 missed the measured gap by 0.3 eV on average, and was up to about 1 eV too narrow in ionic ones."}, "notes": ["The change that spin–orbit coupling makes to the gap is from HSE06 made self-consistent with it.", "In our tests on 16 gaps under 4 eV, HSE06 with the coupling was 0.2 eV narrower than measured on average, and it can be 1 eV narrower in an ionic crystal."], "structure": {"cell": {"a": 6.716, "b": 9.119, "c": 6.356}, "sites": [["Al", "4a", 0.0871, 0.1152, 0], ["Se", "4a", 0.0689, 0.1094, 0.3834], ["I", "4a", 0.0436, 0.6447, 0.3816]], "relaxed_in": "r²SCAN+rVV10", "starting_structure": "a calculated one, made by putting other elements into a structure from the Materials Project or the Crystallography Open Database and relaxing it with the learned potential PET-OMat"}, "values": {"band_gap_eV": 3.84, "gap_type": "direct", "valence_top_at": "Γ", "conduction_bottom_at": "Γ", "least_direct_gap_eV": 3.84, "band_gap_with_spin_orbit_eV": 3.55, "least_direct_gap_with_spin_orbit_eV": 3.55}, "ground_state": {"method": "r²SCAN+rVV10", "program": "dft", "energy_above_hull_meV_per_atom": 8, "band_gap_eV": 3.38, "band_gap_with_spin_orbit_eV": 3.1, "magnetic_order": "none"}, "notes_on_the_results": {"notes": ["The remaining notes are on the crystal's structure and ground state.", "The crystal lies 8 meV per atom above another structure of this formula, one built by analogy with a form of InSeI, in space group I4_1/a."]}, "run_times": {"this_property": ["HSE06 single point with band energies, 2 runs (12 atoms): 17 s (12 k-points, bands at 2 k-points) and 19 s (18 k-points, bands at 9 k-points) on 16 vCPUs (AMD EPYC).", "HSE06+SOC single point with band energies (12 atoms, 12 k-points, bands at 2 k-points): 2.2 min on 32 vCPUs (Intel Xeon).", "Together these used 81 vCPU-minutes."]}}